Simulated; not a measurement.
{"formula": "Hf6Fe5Zn", "space_group": "Immm", "property": "relaxed structure and formation energy", "method": {"name": "r²SCAN", "program": "our DFT code", "known_error": "On magnetic metals in our tests, it missed measured formation enthalpies by 0.08 eV per atom and volumes by 2% on average. Its competing phases and elements may have used any of our builds. Put on one zero, their energies agreed within 0.13 meV per atom in nine of ten, but about one magnetic run in fifty ended in another state."}, "notes": ["A learned potential took the relaxation's first steps, and DFT finished it. No distortion of lower symmetry was looked for, except any that an order of spins or orbitals brings, so the crystal may be unstable against one.", "The values with spin–orbit coupling rest on a further run, with no atom moved and the spins started along c. All the others leave it out. In our tests on six compounds, our DFT code and VASP differed by 0.01 eV per atom on average in the coupling's effect on the formation energy.", "The hull is built from a list of measured and predicted phases of these elements, in the same method. Most of those were relaxed by a learned potential and then loosely by DFT, which in a few left the potential's cell as it was.", "In our tests the cohesive energies of 22 transition metals missed by 0.4 eV per atom on average, and a compound carries its elements' errors in proportion.", "The states at the Fermi level are averaged over about 0.1 eV.", "A label such as Hf1 counts that element's sites, in the structure's order.", "The formation energy is relative to hcp Hf, ferromagnetic bcc Fe and hcp Zn.", "Our list of phases has no other structure of this formula, so none was compared.", "r²SCAN puts the magnetic metals Cr, Fe and Co too low in energy beside many of their compounds, so one that has been made can seem unstable, most of all where that element is among its competing phases. In our tests, the formation energies of CoSb, Co₂P, Zr₂Co, HfCo₂, FeGe, FeSi and Cr₃Si lay about 0.1 to 0.2 eV per atom above measured ones, but those of Pt's alloys with Cr or Fe (CrPt₃, FePt, FePt₃ and Fe₃Pt) lay about as far below.", "r²SCAN can give a metal moments that are too large, or that the real one lacks, and can choose the wrong order."], "structure": {"cell": {"a": 4.501, "b": 6.288, "c": 13.494}, "sites": [["Hf", "4g", 0, 0.2414, 0], ["Hf", "8l", 0, 0.2538, 0.3302], ["Fe", "2b", 0, 0.5, 0.5], ["Fe", "4i", 0, 0, 0.1676], ["Fe", "4j", 0.5, 0, 0.336], ["Zn", "2c", 0.5, 0.5, 0]], "relaxed_in": "r²SCAN", "before_relaxation": {"source": "a calculated one from the Alexandria database", "space_group": "Immm", "cell": {"a": 4.47, "b": 6.339, "c": 13.441}, "sites": [["Hf", "4g", 0, 0.2423, 0], ["Hf", "8l", 0, 0.2531, 0.3305], ["Fe", "2b", 0, 0.5, 0.5], ["Fe", "4i", 0, 0, 0.167], ["Fe", "4j", 0.5, 0, 0.3336], ["Zn", "2c", 0.5, 0.5, 0]]}}, "values": {"formation_energy_eV_per_atom": -0.128, "energy_above_hull_meV_per_atom": 82, "cohesive_energy_eV_per_atom": 5.38, "band_gap_eV": 0.0, "states_at_fermi_level_per_eV_per_atom": 0.52, "unenhanced_sommerfeld_coefficient_mJ_per_K2_per_mol_of_atoms": 1.23, "density_g_per_cm3": 12.31, "volume_Å3_per_atom": 15.91, "magnetic_order": "antiferromagnetic", "kind_of_order_is_decided_in_this_method": true, "net_moment_μB_per_formula_unit": 0.0, "formation_energy_with_spin_orbit_eV_per_atom": -0.142, "band_gap_with_spin_orbit_eV": 0.0, "states_at_fermi_level_with_spin_orbit_per_eV_per_atom": 0.49, "dimensions_of_bonding": 3, "is_polar": false, "nearest_neighbours_Å": {"Hf–Fe": 2.71, "Hf–Zn": 2.78}, "neighbours": {"Hf1": "6 Fe (2 at 2.71, 2 at 2.72 and 2 at 2.75 Å), 2 Zn at 2.78 Å and 6 Hf (1 at 3.04, 4 at 3.21 and 1 at 3.25 Å)", "Hf2": "7 Fe (1 at 2.71, 3 at 2.73 and 3 at 2.76 Å), 1 Zn at 2.79 Å and 6 Hf at 3.10 to 3.21 Å", "Fe1": "8 Hf (4 at 2.71 and 4 at 2.76 Å), 2 Zn at 3.14 Å and 4 Fe at 3.19 Å", "Fe2": "8 Hf (2 at 2.71, 2 at 2.72 and 4 at 2.73 Å) and 6 Fe (2 at 3.14, 2 at 3.19 and 2 at 3.20 Å)", "Fe3": "8 Hf (2 at 2.73, 2 at 2.75 and 4 at 2.76 Å), 4 Fe (2 at 3.14 and 2 at 3.20 Å) and 2 Zn at 3.16 Å", "Zn": "8 Hf (4 at 2.78 and 4 at 2.79 Å) and 6 Fe (2 at 3.14 and 4 at 3.16 Å)"}, "lowest_mixture_of_other_formulas": [{"formula": "HfFe2", "space_group": "Fd-3m", "share_of_atoms": 0.625, "formation_energy_eV_per_atom": -0.256, "structure_is_from": "the Materials Project"}, {"formula": "Hf2Zn", "space_group": "I4/mmm", "share_of_atoms": 0.25, "formation_energy_eV_per_atom": -0.202, "structure_is_from": "the Materials Project"}, {"formula": "Hf", "share_of_atoms": 0.125}], "energy_above_that_mixture_meV_per_atom": 82}, "run_times": {"relaxation_and_ground_state": ["The learned potential PET-OMat, first guess at the structure, which DFT may not use (12 atoms): 21 s on 4 vCPUs (AMD EPYC).", "Our DFT code, r²SCAN single point, 2 runs (12 atoms): 27 s (243 k-points, light settings) and 33 s (48 k-points, spin-polarised) on 4 vCPUs (Intel Xeon).", "Our DFT code, r²SCAN single point, 39 runs (spin-polarised): from 8 s (12 atoms, 243 k-points, light settings) to 3.0 min (24 atoms, 150 k-points, light settings) on 16 vCPUs, summing to 28 min.", "Our DFT code, r²SCAN relaxation, 5 runs (spin-polarised): from 22 s (12 atoms, 192 k-points, 5 steps) to 42 s (24 atoms, 96 k-points, 5 steps) on 16 vCPUs, summing to 2.8 min.", "Our DFT code, r²SCAN single point, 2 runs (12 atoms, spin-polarised, light settings): 41 s (192 k-points) and 47 s (243 k-points) on 16 vCPUs (Intel Xeon).", "Our DFT code, r²SCAN single point with band energies (24 atoms, 240 k-points, bands at 133 k-points, spin-polarised): 81 s on 16 vCPUs (AMD EPYC).", "Our DFT code, r²SCAN single point with density of states (24 atoms, 64 k-points, 512-point k-mesh for the density of states, spin-polarised): 1.7 min on 16 vCPUs (Intel Xeon).", "Our DFT code, r²SCAN+SOC single point with density of states (24 atoms, 64 k-points, 512-point k-mesh for the density of states): 3.2 min on 16 vCPUs (AMD EPYC).", "Together these used 10 vCPU-hours."]}}